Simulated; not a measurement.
{"formula": "Cs3Sr2UO6", "space_group": "C2/m", "property": "magnetic ground state among collinear orders", "method": {"name": "r²SCAN+U (U = 1 eV on uranium)", "program": "dft", "known_error": "On oxides and halides of Ce and uranium we have tested it on only two measured magnets, which are too few to give its error."}, "notes": ["The moments are spins alone, and a site's is that within a sphere whose radius is about 0.4 of its atom's shortest bond.", "The values with spin–orbit coupling rest on a further run, with no atom moved and the spins started along c. All the others leave it out. A small change in an actinide's spin doesn't show that the coupling matters little.", "The moments on uranium are the spins alone, without the orbital moment, which opposes the spin and is usually as large or larger. The real moments on uranium, and their order, may be quite different, or they may vanish.", "In our tests on UO₂, CeO₂ and CeF₃, the gap in r²SCAN+U was about 1 to 3 eV too narrow (against the measured gaps in Chen and Kaltsoyannis, J. Phys. Chem. C 126, 11426, 2022; Lukens et al., Chemical Science, 2023; and Itoh et al., Journal of Luminescence, 2009).", "With spin–orbit coupling a gap in r²SCAN+U is usually too narrow, so it needn't be nearer the real one than the gap without."], "caution": "Some of these results are doubtful; see the notes after them.", "values": {"magnetic_order": "ferromagnetic", "kind_of_order_is_decided_in_this_method": false, "net_moment_μB_per_formula_unit": 1.0, "magnetisation_T": 0.048, "site_moments_μB": {"U": 0.91}, "with_spin_orbit": {"sizes_of_spin_moments_μB": {"U": 0.84}, "net_spin_moment_μB_per_formula_unit": 0.94}, "without_it_on_the_same_k_points": {"sizes_of_spin_moments_μB": {"U": 0.91}, "net_spin_moment_μB_per_formula_unit": 1.0}, "list_of_orders": [{"order": "spins opposed in none of the U–U pairs at 6.40 Å and all at 7.16 Å", "energy_meV_per_magnetic_atom": 0.0}, {"order": "parallel spins", "energy_meV_per_magnetic_atom": 0}, {"order": "spins opposed in 2/3 of the U–U pairs at 6.40 Å and none at 7.16 Å", "energy_meV_per_magnetic_atom": 0.2}, {"order": "spins opposed in 2/3 of the U–U pairs at 6.40 Å and all at 7.16 Å", "energy_meV_per_magnetic_atom": 0.2}]}, "structure": {"cell": {"a": 6.405, "b": 11.085, "c": 7.161, "beta": 107.14}, "sites": [["Cs", "2a", 0, 0, 0], ["Cs", "4g", 0, 0.3311, 0], ["Sr", "4h", 0, 0.1665, 0.5], ["U", "2d", 0, 0.5, 0.5], ["O", "4i", 0.2691, 0, 0.6748], ["O", "8j", 0.2014, 0.3558, 0.6706]], "relaxed_in": "r²SCAN+U (U = 1 eV on uranium)", "starting_structure": "a calculated one from the Alexandria database"}, "ground_state": {"method": "r²SCAN+U", "program": "dft", "energy_above_hull_meV_per_atom": 0}, "notes_on_the_results": {"notes": ["By their coarse meshes of k-points, the list's energies can be several meV off.", "The lowest orders that were compared lie within 1 meV per magnetic atom of each other, so in this method the crystal would order only below about 10 K, if at all, unless other pairs of spins couple more strongly.", "The magnetic order is undecided, since the lowest states are too close to rank with confidence. One of them has opposed spins and no net moment, and the values are for another.", "This is the lowest state found from seven collinear starts. The list's distances and energies, per U, are from rougher runs with fewer k-points, on the structure relaxed from parallel spins. With the full k-points, and relaxed only where that promised a gain, the best other state lies within 0.1 meV per U of it. The list leaves out the state without moments, which lies at +836.", "The electrons with a U may settle in several states, and this is the lowest that a search found in this cell."]}}